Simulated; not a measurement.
{"formula": "Ba3Ir(CN)3", "space_group": "P6_3/m", "property": "point defect", "of": {"defect": "Ba vacancy"}, "method": {"name": "r²SCAN supercell at one k-point, searched from several starting structures in PBEsol, corrected for its size, and set against HSE06's band edges", "program": "VASP 6.6.1, with our DFT code for the band edges and the permittivity, and pydefect 0.10.1 for the correction", "known_error": "This sort of defect wasn't checked systematically, but donors' levels deeper than 0.1 eV were 0.4 eV from measured ones on average, and anion vacancies' 0.6 eV; formation energies were 0.5 eV off for Schottky and Frenkel pairs, nearly all in halides, and a like calculation of neutral oxygen vacancies was 0.8 eV off."}, "notes": ["Charges from +2 to −2 were calculated, in a supercell of 60 atoms whose images lie 10.9 Å apart. There, at one mean-value k-point, away from Γ, VASP relaxed eight defect structures with PBEsol, and then, with r²SCAN, the best at each charge that the defect held. A relaxation stops, often at its first step in the second functional, once it is predicted to gain under 4 meV more in the first or 8 meV in the second, and that gain is counted. One that runs out of steps may have up to 50 meV left. The size correction (after Kumagai and Oba) uses a static permittivity of 11.6 to 14.3 by axis.", "Two or more of the vacancy's holes can bond the anions around it in many ways, and the search began from few of those. In our tests on cations' vacancies a wider one lowered some states by over 1 eV, and changed the stable charges of 25 of 38, mostly by adding a positive one low in the gap. So at the charges that hold that many holes the energy may be too high, and a stable charge or a level may be missing or wrong. Whether a charge more positive than −1 is stable isn't known, since that turns on an energy that this method can't give.", "N₂ is taken as no richer than at 1000 K and 1 bar, and all else is at 0 K."], "caution": "Some of these results are doubtful; see the notes after them.", "structure": {"cell": {"a": 9.267, "c": 5.793}, "sites": [["Ba", "6h", 0.3757, 0.0715, 0.25], ["Ir", "2c", "1/3", "2/3", 0.25], ["C", "6h", 0.1477, 0.6994, 0.25], ["N", "6h", 0.0303, 0.7262, 0.25]], "relaxed_in": "r²SCAN", "starting_structure": "a calculated one from the Materials Project"}, "values": {"host_band_gap_eV": 1.14, "stable_charges": [-1, -2], "further_charges_may_be_stable": true, "transition_levels": [{"charges": "-1/-2", "above_valence_band_eV": null, "below_conduction_band_eV": null}], "formation_energy_with_fermi_level_at_valence_band_top_eV": {"-1": null, "-2": 2.76}, "formation_energy_with_fermi_level_in_mid_gap_eV": 1.62, "growth_for_these_energies": {"favours_the_defect": "most", "chemical_potentials_from_elements_at_0_K_eV": {"Ba": -1.46}, "in_equilibrium_with": ["elemental C", "elemental Ir", "solid BaCN₂ from our own calculations"]}, "opposite_growth": {"chemical_potentials_from_elements_at_0_K_eV": {"Ba": 0.0}, "in_equilibrium_with": ["elemental Ba"], "adds_to_formation_energy_eV": 1.46}}, "ground_state": {"method": "r²SCAN", "program": "our DFT code", "energy_above_hull_meV_per_atom": 0, "magnetic_order": "none"}, "notes_on_the_results": {"notes": ["Aligned by the mean electrostatic potential, HSE06's valence-band top lies 0.20 eV below r²SCAN's, and its conduction-band bottom 0.24 eV above r²SCAN's, whose gap is 0.69 eV with the supercell's settings. These values leave out spin–orbit coupling, which hardly changes the ground state's gap. Unless it is said below, a deep level stays put while those edges move, so its depth changes by that edge's shift.", "The level (−1/−2) isn't settled: at a charge of −1, its hole might trap itself in so polar a crystal, and no distortion that would trap it was calculated. It isn't known whether the defect can turn positive.", "At a charge of −2, its 4 nearest N (at first 2.75 to 3.20 Å away) move about 0.15 Å outwards, and its 4 nearest C (at first 2.98 to 3.18 Å away) move about 0.05 Å outwards.", "These further numbers aren't settled. With a calculated band mass of 1.6 free-electron masses, a hydrogen-like model would bind the hole at a charge of −1 by roughly 0.5 eV, though it doesn't hold for so tight an orbit.", "These numbers aren't settled, and are only for information. With the Fermi level at the valence-band top, the formation energy came out at 2.39 eV or less at a charge of 0 and 2.51 eV or less at −1. A bound isn't a run's energy, but that of the next charge with a weakly bound carrier added.", "The remaining notes are on the crystal's structure and ground state.", "At its size, the gap in r²SCAN is typically 20 to 40% too narrow, by our tests, and can be under half the real one."]}, "run_times": {"this_property": ["Our DFT code, r²SCAN single point (20 atoms, 36 k-points): 18 s on 4 vCPUs (AMD EPYC).", "Our DFT code, HSE06 single point with band energies (20 atoms, 45 k-points, bands at 2 k-points): 2.6 min on 16 vCPUs (AMD EPYC).", "Our DFT code, HSE06 single point (20 atoms, 45 k-points): 1.8 min on 16 vCPUs (AMD EPYC).", "Our DFT code, r²SCAN single point with band energies (20 atoms, 80 k-points, bands at 4 k-points): 19 s on 4 vCPUs (AMD EPYC).", "Our DFT code, r²SCAN DFPT Γ-point phonons, permittivity and Born charges with their ground state (20 atoms, 96 k-points, further k-points of its own for the field's response): 99 s on 16 vCPUs (AMD EPYC).", "pydefect, finite-size charge corrections, 7 runs: 2 to 3 s each on 4 vCPUs (AMD EPYC), summing to 17 s.", "Its runs, timed or not, include those on the perfect crystal, and any on an element, but not those behind its hull of competing phases."]}}